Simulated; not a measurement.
{"formula": "SrIr6In12", "space_group": "R-3m", "property": "electric field gradients and quadrupole couplings", "method": {"name": "r²SCAN", "program": "dft", "known_error": "These runs use's own PAW data, which differ from the ground state's."}, "notes": ["The gradients are for atoms at rest. Vzz is the tensor's principal value of largest size. A coupling is the size of eQVzz/h, for the isotope's tabulated quadrupole moment Q (Stone, IAEA, INDC(NDS)-0833, 2021). A site's number counts its element's sites in the structure's order.", "Spin–orbit coupling is left out, which can move the gradients at and beside Ir and In. In our tests it moved some heavy elements' by next to nothing, and Bi's in Bi₂Se₃ by over half.", "At Sr, In1 and In2, a coarser mesh of k-points may change the gradient by up to a quarter, or by 0.04 × 10²¹ V/m² where it is small."], "caution": "Some of these results are doubtful; see the notes after them.", "values": {"sites": {"Sr": {"Vzz_1e21_V_per_m2": -2.18, "asymmetry": 0.0, "isotope": "87Sr", "quadrupole_coupling_size_MHz": 16.0, "highest_NQR_line_MHz": 2.67}, "Ir": {"Vzz_1e21_V_per_m2": 4.78, "asymmetry": 0.5, "Vzz_axis": "at 71° to its shortest bond (to In)", "isotope": "191Ir", "quadrupole_coupling_size_MHz": 94.3, "highest_NQR_line_MHz": 49.0}, "In1": {"Vzz_1e21_V_per_m2": 11.3, "asymmetry": 0.3, "isotope": "115In", "quadrupole_coupling_size_MHz": 212, "highest_NQR_line_MHz": 35.0}, "In2": {"Vzz_1e21_V_per_m2": 16.2, "asymmetry": 0.76, "isotope": "115In", "quadrupole_coupling_size_MHz": 303, "highest_NQR_line_MHz": 48.1}}}, "structure": {"cell": {"a": 12.473, "c": 9.193}, "sites": [["Sr", "3a", 0, 0, 0], ["Ir", "18h", 0.139, 0.861, 0.594], ["In", "18g", 0.3787, 0, 0.5], ["In", "18h", 0.0887, 0.9113, 0.3266]], "relaxed_in": "r²SCAN", "starting_structure": "a calculated one from the Alexandria database"}, "ground_state": {"method": "r²SCAN", "program": "dft", "energy_above_hull_meV_per_atom": 70, "magnetic_order": "none"}, "notes_on_the_results": {"notes": ["At Ir, a coarser mesh of k-points changes the gradient by 9%.", "By Löwdin's projections in the DFT code, Ir's d orbitals hold 8.28 electrons, and dxy + dx²−y² − (dxz + dyz)/2 − dz² is −0.05, with z along the axis of Vzz. These counts move charge from anions to cations, so they compare only between sites with like neighbours, and to about 0.03 electron. A positive imbalance makes Vzz more positive, but uneven p orbitals, which aren't counted, often outweigh it.", "The gradient at Ir is less sure than the known error says."]}, "run_times": {"this_property": ["r²SCAN single point with electric field gradients (19 atoms, 8×8×8 k-mesh): 2.8 min on 4 vCPUs (Intel Xeon).", "r²SCAN single point with electric field gradients on a coarser k-mesh as a check (19 atoms, 208 k-points): 83 s on 4 vCPUs (Intel Xeon).", "r²SCAN single point (19 atoms, 208 k-points): 31 s on 16 vCPUs (Intel Xeon).", "Together these used 25 vCPU-minutes."]}}